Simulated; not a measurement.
{"material": "amorphous SiO₂/largely crystalline HfO₂ with an oxide layer of 50% Ba and 50% Dy", "family": "dipole layers between amorphous silica and largely crystalline hafnia", "design": {"dopant": "Dy", "codopant": "Ba", "share": 50}, "added_cations_1e14_per_cm2": {"Ba": 3.63, "Dy": 3.63}, "method": "Learned potentials made this structure. NEP89 quenched the two films, and PET-MAD relaxed them, and then, with every mass set to 25 u, melted the middle of the stack at 5000 K, held it at 3200 K for 4.5 ps, cooled it to 1400 K in 9 ps and then to 100 K, and relaxed it. r²SCAN in our DFT code at 500 eV (PAW, Γ point, dipole correction) then relaxed it for up to 12 steps, towards 0.12 eV/Å. Atoms tagged 0 stayed where the potentials put them, and those tagged 2 moved as one body. The undoped stacks' and crystalline oxides' values were calculated beforehand in our DFT code, with the same PAW files. A threshold shift is the vacuum step of a blank, which is the same stack with a layer of HfO₂, less this stack's. The learned potential is poor for open 4f shells, so it melted Y in place of Dy, and only the DFT relaxation tells the two apart. There Dy is trivalent, with its 4f electrons held in the core, so their levels are left out of the gap.", "check_against_measurements": "This method missed its check: for six elements, differences between mean shifts were 0.32 V off, where 0.25 was allowed and predicting no change gives 0.44. That supports a large change's direction, and not its size. The other quantities are unchecked. No measured shift was compared for Ba. Measured with Dy alone, in other stacks: about −0.25 V from a 1 nm cap, of which an unknown share reached the interface (Van Elshocht et al., Journal of Vacuum Science and Technology B 27, 209, 2009).", "limits": "There is no silicon channel, gate metal or fixed charge, and the layer was put at the interface by hand. The potentials have no explicit long-range electrostatics. PET-MAD's energies favour large dipoles more than r²SCAN's do, so it probably exaggerates differences between layers. The slab's free faces can set its gap. The melt's height is fixed by an assumed volume for each oxide, which the added thickness mostly repeats.", "note": "This is one small glass. Its step scatters from glass to glass by 0.6 to 1.2 V, depending on the layer, so only the mean of many is a prediction. A state's shares are as our DFT code divides it among the atoms, and another division would give other shares.", "caution": "Some of these results are doubtful; see the notes after them.", "zero_of_the_shifts": "The blank only adds HfO₂ to HfO₂, which should shift nothing, yet its vacuum step lies 0.26 ± 0.05 V from that of the stack with no layer, for an unknown cause. So the zero of these shifts is unsure by about that much, and those from the blank were mostly more negative than the measured ones.", "threshold_shift_of_all_cells_V": {"mean": -0.98, "standard_error": 0.08, "cells": 128, "mean_from_the_stack_with_no_layer": -0.715}, "r2SCAN": {"vacuum_step_hafnia_less_silica_eV": 0.059, "slab_gap_eV": 3.958, "highest_filled_state_shares": {"O": 0.93, "Si": 0.0, "Hf": 0.02, "Dy": 0.03, "Ba": 0.02}, "lowest_empty_state_shares": {"O": 0.71, "Si": 0.22, "Hf": 0.02, "Dy": 0.01, "Ba": 0.03}, "threshold_shift_V": -1.603, "largest_force_left_eV_per_angstrom": 0.109, "dopants": {"Ba": {"effective_coordination_number": 5.88, "oxygen_bond_angstrom": 2.701, "share_of_its_oxygens_on_Si": 0.48, "share_of_its_oxygens_on_Hf": 0.61}, "Dy": {"effective_coordination_number": 5.74, "oxygen_bond_angstrom": 2.254, "share_of_its_oxygens_on_Si": 0.15, "share_of_its_oxygens_on_Hf": 0.8}}, "Si_O_Si_bridges": 44, "oxygens_on_one_Si": 8, "O_O_bonds": 0}, "structure_from_the_learned_potentials": {"cell_angstrom": [10.5, 10.5, 30.0], "elements": "O Si Si Si O O O Si O O O O O O O Si O O Si Si O O Si O O Si O O Si O Si O Si O Si O O O Si O O O O O Si Si O O O Si O O O O Si O O Si O O O O O Si O Si O Si Si Si O O O O O Hf O Hf O O Hf Hf Hf Hf Hf O O O Hf O O O O Hf O Hf O O O O O O O O O O O O O Hf O Hf Hf O Hf Hf O O O O Hf Hf O O O Hf O O Hf O Hf Hf Hf O O O Hf O O O O Hf O O O Dy Ba O O Ba O O Dy O Ba Dy O Dy O O O Ba", "tags": "111010100110101011000100100011101000011111101111011010101000010100111010111121111111212121222221221212221222122122211111211122211122221122122121111111111111111111", "positions_angstrom": [[0.292, 6.075, 10.929], [5.851, 9.125, 10.547], [1.913, 7.868, 14.277], [6.634, 8.382, 7.737], [4.912, 1.441, 12.902], [3.826, 2.789, 9.052], [6.707, 8.251, 11.62], [9.465, 2.589, 8.504], [0.504, 2.255, 8.041], [8.279, 6.91, 13.072], [2.185, 5.244, 12.699], [0.215, 10.23, 7.998], [4.272, 8.561, 10.701], [9.564, 5.928, 6.317], [5.898, 0.168, 10.928], [0.152, 10.073, 6.363], [0.45, 3.461, 11.731], [6.356, 2.656, 10.836], [8.408, 1.641, 6.068], [4.251, 2.934, 7.512], [5.741, 6.997, 7.739], [2.915, 0.003, 11.736], [5.97, 5.375, 7.66], [7.142, 5.053, 6.596], [7.288, 4.936, 11.731], [5.689, 0.572, 6.33], [8.088, 7.968, 7.193], [10.138, 7.206, 8.628], [0.01, 2.039, 11.1], [1.99, 9.126, 15.32], [6.308, 4.258, 10.634], [8.391, 1.663, 7.702], [3.457, 3.618, 10.38], [6.766, 9.087, 9.179], [2.854, 0.858, 6.375], [1.548, 0.157, 5.703], [4.211, 0.313, 5.66], [1.062, 1.116, 10.226], [0.115, 7.49, 10.173], [6.383, 5.277, 14.151], [4.704, 4.567, 10.911], [8.595, 9.49, 13.058], [2.186, 4.556, 10.115], [4.683, 4.481, 7.213], [8.28, 8.193, 12.132], [2.743, 8.952, 11.329], [4.644, 2.1, 16.629], [9.271, 2.315, 10.088], [3.076, 2.492, 6.45], [6.173, 1.43, 11.873], [8.946, 4.732, 14.22], [6.43, 4.784, 9.095], [9.354, 8.22, 10.922], [9.149, 4.119, 8.108], [7.752, 5.376, 13.327], [2.651, 0.53, 7.986], [1.51, 8.44, 10.356], [9.586, 7.378, 7.094], [9.504, 0.503, 5.669], [8.792, 3.213, 5.669], [6.974, 1.133, 5.479], [3.091, 2.572, 11.538], [6.045, 9.573, 6.824], [3.312, 1.355, 12.559], [5.433, 1.809, 7.366], [8.686, 4.574, 6.614], [10.093, 1.159, 12.408], [8.814, 0.573, 13.281], [1.282, 4.893, 11.468], [1.196, 0.878, 8.62], [7.492, 1.344, 12.783], [10.424, 8.464, 6.197], [1.418, 10.464, 20.368], [9.654, 5.482, 19.501], [1.277, 6.625, 16.892], [10.334, 5.871, 15.626], [10.162, 1.293, 22.706], [3.141, 3.999, 20.381], [4.889, 7.893, 20.832], [6.842, 5.442, 19.078], [3.155, 9.348, 20.261], [10.323, 3.87, 20.448], [10.164, 9.337, 20.376], [6.65, 9.346, 20.33], [6.662, 5.072, 24.094], [1.416, 2.546, 20.832], [4.913, 9.024, 24.459], [4.944, 2.638, 20.745], [4.913, 7.656, 22.988], [2.935, 2.761, 18.787], [3.157, 3.821, 22.508], [6.661, 6.539, 22.7], [10.165, 3.821, 22.511], [10.161, 5.07, 24.097], [3.16, 1.292, 22.703], [8.442, 1.402, 19.293], [4.909, 3.774, 24.459], [1.414, 9.02, 24.46], [4.561, 9.276, 16.216], [10.161, 6.54, 22.704], [4.873, 10.376, 20.398], [1.414, 3.773, 24.471], [1.411, 0.963, 24.521], [8.411, 0.967, 24.52], [6.927, 0.183, 18.75], [8.408, 6.218, 24.518], [6.669, 3.819, 22.511], [4.913, 0.965, 24.513], [4.916, 5.141, 20.691], [4.912, 2.406, 22.987], [6.669, 9.069, 22.505], [3.518, 7.772, 16.664], [1.411, 7.655, 22.986], [1.41, 6.217, 24.518], [8.412, 7.657, 22.986], [1.386, 1.381, 18.833], [8.404, 2.872, 20.861], [10.05, 8.103, 18.757], [4.86, 6.371, 17.101], [1.391, 8.0, 20.837], [10.162, 10.317, 24.091], [4.978, 6.573, 19.229], [3.263, 7.967, 18.736], [6.611, 7.975, 18.834], [3.163, 6.541, 22.704], [6.664, 10.32, 24.09], [10.164, 9.069, 22.504], [8.454, 0.026, 20.773], [6.525, 3.901, 20.408], [8.405, 7.906, 20.786], [1.411, 2.408, 22.995], [8.414, 2.41, 22.993], [3.161, 10.316, 24.09], [8.417, 3.775, 24.47], [10.007, 0.194, 18.687], [0.684, 4.118, 15.695], [3.16, 5.069, 24.095], [6.665, 1.291, 22.7], [10.142, 2.685, 18.831], [4.913, 6.217, 24.521], [8.415, 9.023, 24.461], [8.377, 6.877, 18.868], [3.161, 9.068, 22.503], [1.435, 5.062, 20.673], [0.392, 7.321, 14.316], [4.979, 1.403, 18.709], [3.107, 4.244, 16.582], [3.232, 5.4, 18.895], [9.248, 0.892, 14.786], [6.875, 4.407, 16.514], [3.056, 6.852, 14.864], [1.281, 1.347, 16.628], [0.522, 2.245, 14.784], [2.484, 8.212, 12.754], [4.513, 6.352, 12.85], [3.326, 0.517, 15.993], [8.802, 6.394, 16.853], [1.288, 6.598, 19.137], [2.495, 1.506, 13.941], [6.877, 2.773, 18.752], [3.029, 0.13, 18.392], [10.064, 9.368, 16.44]]}, "structure_after_r2SCAN": {"cell_angstrom": [10.5, 10.5, 30.0], "elements": "O Si Si Si O O O Si O O O O O O O Si O O Si Si O O Si O O Si O O Si O Si O Si O Si O O O Si O O O O O Si Si O O O Si O O O O Si O O Si O O O O O Si O Si O Si Si Si O O O O O Hf O Hf O O Hf Hf Hf Hf Hf O O O Hf O O O O Hf O Hf O O O O O O O O O O O O O Hf O Hf Hf O Hf Hf O O O O Hf Hf O O O Hf O O Hf O Hf Hf Hf O O O Hf O O O O Hf O O O Dy Ba O O Ba O O Dy O Ba Dy O Dy O O O Ba", "tags": "111010100110101011000100100011101000011111101111011010101000010100111010111121111111212121222221221212221222122122211111211122211122221122122121111111111111111111", "positions_angstrom": [[0.348, 6.099, 10.91], [5.888, 9.099, 10.546], [1.968, 7.765, 14.105], [6.634, 8.382, 7.737], [4.914, 1.494, 12.824], [3.826, 2.789, 9.052], [6.759, 8.218, 11.596], [9.465, 2.589, 8.504], [0.504, 2.255, 8.041], [8.32, 6.863, 13.026], [2.284, 5.191, 12.615], [0.215, 10.23, 7.998], [4.327, 8.516, 10.604], [9.564, 5.928, 6.317], [5.932, 0.126, 10.954], [0.152, 10.073, 6.363], [0.469, 3.48, 11.636], [6.416, 2.602, 10.764], [8.408, 1.641, 6.068], [4.251, 2.934, 7.512], [5.741, 6.997, 7.739], [3.002, -0.026, 11.606], [5.97, 5.375, 7.66], [7.142, 5.053, 6.596], [7.414, 4.902, 11.588], [5.689, 0.572, 6.33], [8.088, 7.968, 7.193], [10.138, 7.206, 8.628], [0.007, 2.043, 11.084], [2.047, 9.021, 15.133], [6.353, 4.203, 10.602], [8.391, 1.663, 7.702], [3.473, 3.629, 10.375], [6.766, 9.087, 9.179], [2.854, 0.858, 6.375], [1.548, 0.157, 5.703], [4.211, 0.313, 5.66], [1.046, 1.092, 10.222], [0.154, 7.505, 10.153], [6.462, 5.116, 13.972], [4.758, 4.498, 10.934], [8.617, 9.477, 13.046], [2.237, 4.595, 10.054], [4.683, 4.481, 7.213], [8.331, 8.172, 12.124], [2.801, 8.926, 11.216], [4.751, 1.988, 16.366], [9.262, 2.298, 10.076], [3.076, 2.492, 6.45], [6.199, 1.422, 11.843], [9.057, 4.612, 14.005], [6.43, 4.784, 9.095], [9.411, 8.24, 10.918], [9.149, 4.119, 8.108], [7.844, 5.291, 13.188], [2.651, 0.53, 7.986], [1.552, 8.448, 10.246], [9.586, 7.378, 7.094], [9.504, 0.503, 5.669], [8.792, 3.213, 5.669], [6.974, 1.133, 5.479], [3.039, 2.553, 11.471], [6.045, 9.573, 6.824], [3.329, 1.328, 12.456], [5.433, 1.809, 7.366], [8.686, 4.574, 6.614], [10.083, 1.176, 12.397], [8.807, 0.567, 13.273], [1.328, 4.898, 11.414], [1.196, 0.878, 8.62], [7.492, 1.345, 12.782], [10.424, 8.464, 6.197], [1.523, 10.333, 20.102], [9.757, 5.359, 19.21], [1.347, 6.542, 16.62], [10.42, 5.768, 15.411], [10.254, 1.158, 22.413], [3.237, 3.872, 20.091], [4.983, 7.758, 20.543], [6.95, 5.307, 18.813], [3.255, 9.214, 19.996], [10.408, 3.747, 20.16], [10.264, 9.207, 20.102], [6.743, 9.211, 20.05], [6.754, 4.937, 23.801], [1.5, 2.417, 20.532], [5.006, 8.889, 24.166], [5.039, 2.507, 20.45], [5.006, 7.521, 22.696], [3.037, 2.629, 18.502], [3.25, 3.686, 22.216], [6.754, 6.405, 22.407], [10.258, 3.686, 22.219], [10.254, 4.935, 23.804], [3.252, 1.157, 22.41], [8.534, 1.258, 19.024], [5.002, 3.64, 24.166], [1.507, 8.886, 24.167], [4.681, 9.159, 15.897], [10.253, 6.405, 22.411], [4.968, 10.245, 20.12], [1.506, 3.639, 24.178], [1.504, 0.828, 24.228], [8.504, 0.832, 24.227], [7.023, 0.043, 18.469], [8.501, 6.084, 24.225], [6.761, 3.684, 22.218], [5.005, 0.83, 24.22], [5.014, 5.007, 20.407], [5.005, 2.271, 22.695], [6.762, 8.934, 22.212], [3.658, 7.672, 16.431], [1.504, 7.52, 22.693], [1.503, 6.082, 24.225], [8.505, 7.522, 22.693], [1.484, 1.262, 18.596], [8.498, 2.738, 20.569], [10.144, 7.975, 18.484], [4.98, 6.249, 16.818], [1.485, 7.871, 20.546], [10.254, 10.182, 23.799], [5.087, 6.432, 18.956], [3.364, 7.839, 18.467], [6.697, 7.84, 18.554], [3.256, 6.406, 22.411], [6.757, 10.186, 23.797], [10.256, 8.935, 22.212], [8.54, -0.102, 20.503], [6.619, 3.764, 20.132], [8.497, 7.773, 20.494], [1.504, 2.273, 22.702], [8.506, 2.275, 22.7], [3.254, 10.182, 23.797], [8.51, 3.64, 24.177], [10.109, 0.062, 18.436], [0.753, 4.016, 15.552], [3.253, 4.934, 23.802], [6.758, 1.156, 22.408], [10.232, 2.558, 18.543], [5.006, 6.082, 24.228], [8.508, 8.889, 24.169], [8.473, 6.75, 18.595], [3.254, 8.934, 22.21], [1.53, 4.927, 20.379], [0.454, 7.221, 14.071], [5.081, 1.28, 18.459], [3.218, 4.125, 16.299], [3.334, 5.273, 18.602], [9.226, 0.885, 14.774], [7.006, 4.185, 16.296], [3.121, 6.751, 14.662], [1.357, 1.214, 16.43], [0.562, 2.139, 14.69], [2.566, 8.153, 12.606], [4.656, 6.376, 12.764], [3.412, 0.4, 15.808], [8.879, 6.28, 16.588], [1.383, 6.469, 18.863], [2.502, 1.412, 13.822], [6.967, 2.635, 18.476], [3.135, -0.003, 18.11], [10.126, 9.238, 16.212]]}, "notes_on_the_results": {"known_limit": "Where our DFT code holds a lanthanide's 4f shell in the core, it uses pslibrary's PAW files with an added f projector. That projector was set by agreement with VASP, so a repeat in VASP isn't wholly independent. "}, "run_times": ["melt and quench of 2 cells with the learned potential PET-MAD, 64 runs (162 atoms): 2,044 to 5,319 s each on 4 vCPUs (AMD EPYC, Intel Xeon).", "r²SCAN relaxation in our DFT code, 128 runs (162 atoms): 120 to 1,355 s each on 16 vCPUs (AMD EPYC, Intel Xeon).", "HSE06 single point in our DFT code, 4 runs (162 atoms): 487 to 841 s each on 16 vCPUs (AMD EPYC)."]}